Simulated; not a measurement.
{"series": "Scattering at the faces of Ru (hcp), with a thin quenched layer of SiOCH", "what_changes": "the face", "about": "These values are gathered from the members' own records, and the series may have further members that aren't given here. A pair of members is compared in the methods that have both. The methods disagree on it if two put it in opposite orders, each by more than any stated margin, and it's otherwise too close to tell if one is within that margin. Signs are counted likewise. A percentage is null where the mean size is within the margin. Agreement between methods doesn't show that they're right.", "quantities": [{"quantity": "drift_lost", "methods_and_checks": ["Plane-wave PAW DFT in the DFT code gave the probabilities with which the face reflects each Bloch state at the Fermi level of a half-infinite crystal into each other one. Boltzmann's equation then gave what that costs a current along the face, with the crystal's own band velocities and one mean free path for all states. Nothing is fitted. Structures were relaxed in r²SCAN (with rVV10 under a sheet), in cells about 1 nm wide, but for steps and ordered layers. A learned potential first relaxed any defects and roughness, and annealed or melted any cover that was laid at random, which may have ordered. All methods share those structures. Faces and their endings were chosen by their geometry, and not by their energies. drift_lost is 0 for a face that keeps every electron's velocity along it, and 1 for a diffuse one, and it passes 1 where electrons are turned back. One minus it is the specularity that gives a thick film the same resistivity under Fuchs' boundary condition on this crystal's own Fermi surface. That isn't the one that the free-electron formula would fit, nor the share that keeps its wavevector. The added resistivity times the thickness is for one such face on a film that is much thicker than the mean free path, and doesn't depend on that path. Both are means over the current's directions in the face, unless one is named. A point defect's cross-section is the rise in drift_lost over the flat bare face's, times the area for each defect. The atoms are frozen. Left out are roughness on scales beyond the cell, any conduction by surface states or by a covering layer itself, collisions while an electron lingers at the face, and a thin film's own quantised bands. This method missed its lab check. The main method differed from 14 measured rises in resistivity of thin single-crystal films, of 6 elemental metals, by a factor of 1.8 on average (all too low), with a guessed roughness or cover and the other face diffuse. In the one magnet it was over fourfold too low. It differed from 12 measured effects of covering or roughening a face by a factor of 2.0 on average, and on differences between one metal's covers did hardly better than predicting none. Nearly all of those measurements are from one laboratory. No compound has a firm check. Earlier calculations of scattering at faces missed too. For adsorbates in eight small cells, a cutoff of 570 eV, a thicker slab and a denser self-consistent mesh each moved drift_lost by at most 1.5%, four times the summed k-points by at most 3% (but one bare face's by 7%), and a deeper and finer relaxation by at most 6%. Cells 1.5 times as wide moved it by at most 3% for four rough faces and by +13% for an oxidised one, and raised four lone adsorbates' cross-sections by 0 to 23%. A smearing of 0.2 eV can itself change a face's reflections. Quantum wave packets, in tight-binding models fitted to DFT, were run on wide unrelaxed films 4 to 10 nm thick, with a lifetime of 15 fs. Their rise over the bulk's resistivity was the following multiple of this model's for the same finite film: 1.07 to 1.4 for rough Cu(111) and Cu(100), 1.4 to 1.6 for rough Rh(111), 1.6 to 2.4 for rough Mo(100), 0.8 to 0.9 for flat Cu(111), 1.2 to 1.3 for flat Rh(111), and 1.6 to 1.9 for flat Mo(100). On flat Cu(100) they gave a rise of 2 to 4%, where this model gives under 0.5%."], "members": [{"member": "Ru(0001)"}, {"member": "Ru(10-10), ending in Ru that lies 0.78 Å above the next layer", "r²SCAN": 0.813, "PBEsol": 0.811, "LAK": 0.813}, {"member": "Ru(11-20)", "note": "Of the 58 atoms that were laid on each sample, only 46 and 47 stayed.", "r²SCAN": 0.804, "PBEsol": 0.797, "LAK": 0.805}]}, {"quantity": "one face's added resistivity times the film's thickness, in µΩ cm nm", "methods_and_checks": ["Plane-wave PAW DFT in the DFT code gave the probabilities with which the face reflects each Bloch state at the Fermi level of a half-infinite crystal into each other one. Boltzmann's equation then gave what that costs a current along the face, with the crystal's own band velocities and one mean free path for all states. Nothing is fitted. Structures were relaxed in r²SCAN (with rVV10 under a sheet), in cells about 1 nm wide, but for steps and ordered layers. A learned potential first relaxed any defects and roughness, and annealed or melted any cover that was laid at random, which may have ordered. All methods share those structures. Faces and their endings were chosen by their geometry, and not by their energies. drift_lost is 0 for a face that keeps every electron's velocity along it, and 1 for a diffuse one, and it passes 1 where electrons are turned back. One minus it is the specularity that gives a thick film the same resistivity under Fuchs' boundary condition on this crystal's own Fermi surface. That isn't the one that the free-electron formula would fit, nor the share that keeps its wavevector. The added resistivity times the thickness is for one such face on a film that is much thicker than the mean free path, and doesn't depend on that path. Both are means over the current's directions in the face, unless one is named. A point defect's cross-section is the rise in drift_lost over the flat bare face's, times the area for each defect. The atoms are frozen. Left out are roughness on scales beyond the cell, any conduction by surface states or by a covering layer itself, collisions while an electron lingers at the face, and a thin film's own quantised bands. This method missed its lab check. The main method differed from 14 measured rises in resistivity of thin single-crystal films, of 6 elemental metals, by a factor of 1.8 on average (all too low), with a guessed roughness or cover and the other face diffuse. In the one magnet it was over fourfold too low. It differed from 12 measured effects of covering or roughening a face by a factor of 2.0 on average, and on differences between one metal's covers did hardly better than predicting none. Nearly all of those measurements are from one laboratory. No compound has a firm check. Earlier calculations of scattering at faces missed too. For adsorbates in eight small cells, a cutoff of 570 eV, a thicker slab and a denser self-consistent mesh each moved drift_lost by at most 1.5%, four times the summed k-points by at most 3% (but one bare face's by 7%), and a deeper and finer relaxation by at most 6%. Cells 1.5 times as wide moved it by at most 3% for four rough faces and by +13% for an oxidised one, and raised four lone adsorbates' cross-sections by 0 to 23%. A smearing of 0.2 eV can itself change a face's reflections. Quantum wave packets, in tight-binding models fitted to DFT, were run on wide unrelaxed films 4 to 10 nm thick, with a lifetime of 15 fs. Their rise over the bulk's resistivity was the following multiple of this model's for the same finite film: 1.07 to 1.4 for rough Cu(111) and Cu(100), 1.4 to 1.6 for rough Rh(111), 1.6 to 2.4 for rough Mo(100), 0.8 to 0.9 for flat Cu(111), 1.2 to 1.3 for flat Rh(111), and 1.6 to 1.9 for flat Mo(100). On flat Cu(100) they gave a rise of 2 to 4%, where this model gives under 0.5%."], "members": [{"member": "Ru(0001)"}, {"member": "Ru(10-10), ending in Ru that lies 0.78 Å above the next layer", "r²SCAN": 5.5, "PBEsol": 5.5, "LAK": 5.5}, {"member": "Ru(11-20)", "note": "Of the 58 atoms that were laid on each sample, only 46 and 47 stayed.", "r²SCAN": 6.19, "PBEsol": 6.16, "LAK": 6.18}]}]}